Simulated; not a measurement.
{"formula": "BaO", "space_group": "P6_3/mmc", "property": "refractive index and optical absorption", "method": {"name": "r²SCAN by independent particles, moved to HSE06's gap, without excitons, local fields, phonons or spin–orbit coupling", "program": "dft", "known_error": "In our tests on 54 crystals with direct gaps over 1.2 eV, it missed the refractive index measured below the gap by 3% on average, while Abbe numbers were about a quarter too high, and absorption near the edge was often only half the measured."}, "notes": ["The onsets share the error of HSE06's gap. In our tests on 150 semiconductors to which it gave 1 to 4 eV, HSE06 missed the measured gap by 0.3 eV on average, and was up to about 1 eV too narrow in ionic ones.", "The remaining notes are on the crystal's structure and ground state.", "A real form can lie above another if it is made at high pressure or temperature. DFT can also misrank two forms, as r²SCAN puts rutile above anatase, and hcp Co above bcc.", "The gap in r²SCAN is typically 20 to 30% too narrow, by our tests."], "values": {"refractive_index_at_long_wavelengths": 1.99, "electronic_permittivity": 3.98, "refractive_index_at_589_nm": 2.04, "refractive_index_at_589_nm_by_polarisation": {"across c": 2.04, "along c": 2.05}, "birefringence_at_long_wavelengths": 0.005, "birefringence_at_589_nm": 0.014, "abbe_number": 27, "onset_of_direct_absorption_at_1_per_μm_eV": 3.88, "onset_above_band_gap_eV": 0.07, "onset_of_direct_absorption_at_10_per_μm_eV": 4.97, "direct_absorption_at_589_nm_per_μm": 0, "efficiency_of_an_ideal_solar_cell_0.5_μm_thick_by_direct_absorption_percent": 0.1}, "measured": ["Measured on BaO (Fm-3m): electronic permittivity 3.9 (from n squared).", "Measured on BaO (Fm-3m): electronic permittivity 3.9 (square of refractive index).", "Measured on BaO (Fm-3m): electronic permittivity 3.83.", "Measured on BaO (Fm-3m): refractive index 1.98 (at 589.3 nm, 293 K).", "Measured on BaO (rock-salt, Fm-3m): refractive index 1.98 (at 589 nm).", "Measured on BaO (rock salt, Fm-3m): refractive index 1.93.", "Measured on BaO (Fm-3m): refractive index 1.9 (300 K, over 400-700 nm).", "Measured on BaO (Fm-3m): refractive index 1.98 (at 589 nm, made by fusion)."], "structure": {"cell": {"a": 3.787, "c": 6.617}, "sites": [["Ba", "2c", "1/3", "2/3", 0.25], ["O", "2a", 0, 0, 0]], "relaxed_in": "r²SCAN", "starting_structure": "a calculated one from the Materials Project"}, "ground_state": {"method": "r²SCAN", "program": "dft", "energy_above_hull_meV_per_atom": 15, "magnetic_order": "none"}, "notes_on_the_results": {"notes": ["Every transition is moved up by 0.92 eV, which makes the least direct gap 3.84 eV, as in HSE06. The band gap in HSE06 is 3.80 eV, and without phonons nothing is absorbed between the two.", "The transition across r²SCAN's least direct gap, at M, is weak: its Kane energy 2|p|²/m is 0.52 eV, as a mean over polarisations (0.00 across c and 1.5 along c). The first transition at that point whose mean Kane energy is 1 eV or more lies 3.00 eV higher.", "Some polarisation reaches 1 per μm at 3.84 eV, and at 4.45 eV all of them do, a spread of 0.60 eV. By axis, it is first reached at 4.45 eV across c and 3.84 eV along c.", "Up to 11 eV, the mean ε₂, smoothed, has peaks of 4.6 at 6.1 eV and 5.8 at 7.8 eV.", "The remaining notes are on the crystal's structure and ground state.", "The crystal lies 15 meV per atom above another structure of this formula, a measured one (COD 9008599) in space group Fm-3m."]}, "run_times": {"this_property": ["HSE06 single point with band energies (4 atoms, 144 k-points, bands at 1 k-point): 12 s on 16 vCPUs (AMD EPYC).", "r²SCAN single point with independent-particle optics, 2 runs (4 atoms, 320 k-points): 5 s (1 k-point for the optics, 19 empty bands) and 56 s (27 empty bands) on 4 vCPUs (Intel Xeon).", "Together these used 7.3 vCPU-minutes."]}}